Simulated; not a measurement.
{"formula": "HfZrPdAg", "space_group": "P4mm", "property": "electric field gradients and quadrupole couplings", "method": {"name": "r²SCAN", "program": "our DFT code", "known_error": "In our tests on 74 crystals, 83 quadrupole couplings of various elements lay typically 10% from the measured ones, and within 25% four times in five, though small ones can be far off."}, "notes": ["The gradients are for atoms at rest. Vzz is the tensor's principal value of largest size. A coupling is the size of eQVzz/h, for the isotope's tabulated quadrupole moment Q (Stone, IAEA, INDC(NDS)-0833, 2021).", "Spin–orbit coupling is left out, which can move the gradients at and beside Hf. In our tests it moved some heavy elements' by next to nothing, and Bi's in Bi₂Se₃ by over half.", "The gradient at Pd is what is left of large parts that cancel. In our repeats of gradients over 0.3 × 10²¹ V/m² that passed our other checks, our DFT code's and VASP's sizes differed by over a quarter at 3 of 36 sites of Pd and 12 of 55 of Pt."], "caution": "Some of these results are doubtful; see the notes after them.", "values": {"sites": {"Hf": {"Vzz_1e21_V_per_m2": 11.9, "asymmetry": 0.0, "Vzz_axis": "along c (towards a neighbouring Ag)", "isotope": "177Hf", "quadrupole_coupling_size_MHz": 971, "highest_NQR_line_MHz": 208}, "Zr": {"Vzz_1e21_V_per_m2": 3.66, "asymmetry": 0.0, "isotope": "91Zr", "quadrupole_coupling_size_MHz": 15.6, "highest_NQR_line_MHz": 4.67}, "Pd": {"Vzz_1e21_V_per_m2": -8.43, "asymmetry": 0.0, "isotope": "105Pd", "quadrupole_coupling_size_MHz": 135, "highest_NQR_line_MHz": 40.4}, "Ag": {"Vzz_1e21_V_per_m2": -4.36, "asymmetry": 0.0}}}, "structure": {"cell": {"a": 3.393, "c": 6.606}, "sites": [["Hf", "1a", 0, 0, 0], ["Zr", "1b", 0.5, 0.5, 0.2972], ["Pd", "1b", 0.5, 0.5, 0.7874], ["Ag", "1a", 0, 0, 0.5495]], "relaxed_in": "r²SCAN", "starting_structure": "a calculated one from the Alexandria database"}, "ground_state": {"method": "r²SCAN", "program": "our DFT code", "energy_above_hull_meV_per_atom": 0, "magnetic_order": "none"}, "notes_on_the_results": {"notes": ["At Zr, Pd and Ag, a coarser mesh of k-points may change the gradient by up to a quarter, or by 0.04 × 10²¹ V/m² where it is small."]}, "run_times": {"this_property": ["Our DFT code, r²SCAN single point with electric field gradients (4 atoms, 12,696 k-points): 36 s on 16 vCPUs (AMD EPYC).", "Our DFT code, r²SCAN single point with electric field gradients (4 atoms, 5,202 k-points): 48 s on 4 vCPUs (AMD EPYC).", "Together these used 13 vCPU-minutes."]}}